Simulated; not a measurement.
{"formula": "TaMnIrGa", "space_group": "F-43m", "property": "refractive index and optical absorption", "method": {"name": "r²SCAN by independent particles, moved to HSE06's gap, without excitons, local fields, phonons or spin–orbit coupling", "program": "dft"}, "notes": ["The onsets share the error of HSE06's gap. In our tests on eight compounds of Cr, Fe, Co or Ni without moments, HSE06's gap was always wider than the measured one, by 0.5 to 2.3 eV, about as much as it lay above plain r²SCAN's.", "The remaining notes are on the crystal's structure and ground state.", "In an intermetallic compound, boride, carbide or silicide of a transition metal, the gap in r²SCAN can be too wide as well as too narrow."], "caution": "Some of these results are doubtful; see the notes after them.", "values": {"refractive_index_at_long_wavelengths": 4.33, "electronic_permittivity": 18.8, "refractive_index_at_589_nm": 5.15, "abbe_number": null, "onset_of_direct_absorption_at_1_per_μm_eV": 1.9, "onset_above_band_gap_eV": 0.99, "onset_of_direct_absorption_at_10_per_μm_eV": 2.39, "direct_absorption_at_589_nm_per_μm": 6.9, "efficiency_of_an_ideal_solar_cell_0.5_μm_thick_by_direct_absorption_percent": 9.2}, "structure": {"cell": {"a": 6.085}, "sites": [["Ta", "4a", 0, 0, 0], ["Mn", "4c", 0.25, 0.25, 0.25], ["Ir", "4d", 0.75, 0.75, 0.75], ["Ga", "4b", 0.5, 0.5, 0.5]], "relaxed_in": "r²SCAN", "starting_structure": "a calculated one from the Open Quantum Materials Database"}, "ground_state": {"method": "r²SCAN", "program": "dft", "energy_above_hull_meV_per_atom": 75, "magnetic_order": "none"}, "notes_on_the_results": {"notes": ["The shift to HSE06's gap, of 1.22 eV, is probably set by d or f levels. It would then be false for the other transitions, and this spectrum far from the real one.", "Every transition is moved up by 1.22 eV, which makes the least direct gap 1.90 eV, as in HSE06. The band gap in HSE06 is 0.91 eV, and without phonons nothing is absorbed between the two.", "The transition across r²SCAN's least direct gap, at Γ, is allowed: its Kane energy 2|p|²/m is 1.19 eV, as a mean over polarisations. Several states lie at each end, and the Kane energy is summed over those at one end.", "Up to 9 eV, the mean ε₂, smoothed by 0.1 eV, has peaks of 32 at 3.7 eV and 36 at 4.4 eV.", "Light of 589 nm lies above the direct gap, so the index there is the real part of a complex one, which we haven't tested and which can change fast with the wavelength. The index rises by 0.5897 from 656 to 486 nm, for an Abbe number of 7.0, which doesn't count, since the crystal absorbs at or near those wavelengths.", "Sunlight (AM1.5G) offers 52.1 mA/cm² above the band gap of 0.91 eV, of which a film 500 nm thick on a mirror, with no reflection at its front, absorbs 16.9 by direct transitions. With only the radiative loss of a perfect absorber with that gap, a film's efficiency would be 9.2%. With so indirect a gap a real film also absorbs with a phonon's help, as silicon does, and could be far more efficient. That is as uncertain as the absorption near the edge.", "The shift exceeds the gap that it corrects, so the strength of the absorption near the edge is uncertain.", "Spin–orbit coupling, which is left out, narrows the least direct gap by 0.15 eV, and may move the onsets by as much."], "on_the_method": {"known_error": "In our test on pyrite, in which so large a shift was set by d levels, this method put the edge of absorption over 1 eV too high."}}, "run_times": {"this_property": ["HSE06 single point with band energies (4 atoms, 7×7×7 k-mesh, bands at 1 k-point): 16 s on 16 vCPUs (AMD EPYC).", "r²SCAN single point with independent-particle optics, 2 runs (4 atoms, 8×8×8 k-mesh): 9 s (1 k-point for the optics, 21 empty bands) and 32 s (28 empty bands, k·p interpolation between the k-points) on 4 vCPUs (AMD EPYC).", "Together these used 7.0 vCPU-minutes."]}}